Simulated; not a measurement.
{"formula": "Sr3AlSbO7", "space_group": "I4mm", "property": "band gap under pressure", "method": {"name": "r²SCAN, from cells of slightly less and more volume with the shape and atoms relaxed, at 0 K", "program": "dft", "known_error": "In our tests of r²SCAN on nine mostly stiff crystals without moments, the gap's dE/d ln V was on average 1.0 eV from the measured one and its dE/dP 7 meV per GPa, though a soft crystal's error per GPa can be many times that."}, "notes": ["The slopes leave out spin–orbit coupling, which can change them.", "The remaining notes are on the crystal's structure and ground state.", "The gap in r²SCAN is typically 20 to 30% too narrow, by our tests."], "caution": "Some of these results are doubtful; see the notes after them.", "structure": {"cell": {"a": 3.881, "c": 20.922}, "sites": [["Sr", "2a", 0, 0, 0], ["Sr", "2a", 0, 0, 0.1633], ["Sr", "2a", 0, 0, 0.3734], ["Al", "2a", 0, 0, 0.5749], ["Sb", "2a", 0, 0, 0.7774], ["O", "2a", 0, 0, 0.4859], ["O", "2a", 0, 0, 0.6859], ["O", "2a", 0, 0, 0.8732], ["O", "4b", 0, 0.5, 0.0837], ["O", "4b", 0, 0.5, 0.2829]], "relaxed_in": "r²SCAN", "starting_structure": "a calculated one, made by putting other elements into a structure from the Materials Project or the Crystallography Open Database and relaxing it with the learned potential PET-OMat"}, "values": {"gap_slope_with_pressure_meV_per_GPa": null, "gap_slope_with_log_volume_eV": null, "least_direct_gap_slope_with_log_volume_eV": null, "hydrostatic_bulk_modulus_GPa": 114}, "ground_state": {"method": "r²SCAN", "program": "dft", "energy_above_hull_meV_per_atom": 50, "band_gap_eV": 1.9, "band_gap_with_spin_orbit_eV": 1.91, "magnetic_order": "none"}, "notes_on_the_results": {"notes": ["With 2% less and more volume (steps of 0.02 in ln V), and the shape and atoms relaxed, the pressure changes by +2.49 and −2.07 GPa, which is a bulk modulus of 114 GPa. Each 1% of volume changes a by 0.18% and c by 0.64%.", "The r²SCAN gap changes by 0 meV when squeezed and by +19 meV when stretched. Those make no single slope. The squeezed side alone gives a dE/d ln V of −0.02 eV and the stretched side 0.96, and neither counts as a result.", "The least direct gap changes by −23 meV when squeezed and by +41 meV when stretched. Those make no single slope. The squeezed side alone gives a dE/d ln V of 1.13 eV and the stretched side 2.06, and neither counts as a result."]}, "run_times": {"this_property": ["r²SCAN relaxation in a fixed cell, 7 runs (12 atoms, 256 k-points): from 9 s (3 steps) to 17 s (6 steps) on 16 vCPUs (AMD EPYC), summing to 91 s.", "r²SCAN single point with band energies, 3 runs (12 atoms, bands at 29 k-points): from 11 s (72 k-points) to 12 s (64 k-points) on 4 vCPUs (AMD EPYC), summing to 35 s.", "Together these used 27 vCPU-minutes."]}}